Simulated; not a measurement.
{"formula": "Ca(BF4)2", "space_group": "C2/m", "property": "relaxed structure and formation energy", "method": {"name": "r²SCAN+rVV10", "program": "dft", "known_error": "On layered crystals in our tests, it missed measured formation enthalpies by 0.08 eV per atom and volumes by 1.9% on average; but in 131 F-rich crystals, r²SCAN+rVV10, mostly without a U, made every volume smaller than the measured one, by 6% on average. Its competing phases and elements may have used any of our builds. Put on one zero, their energies agreed within 0.13 meV per atom in nine of ten, but about one magnetic run in fifty ended in another state."}, "notes": ["The hull is built from a list of measured and predicted phases of these elements, in the same method. Most of those were relaxed by a learned potential and then loosely by DFT, which in a few left the potential's cell as it was.", "A label such as F1 counts that element's sites, in the structure's order.", "The formation energy is relative to fcc Ca, α-rhombohedral B and F₂ molecules.", "The gap of a halide in r²SCAN+rVV10 is typically 25 to 35% too narrow, by our tests."], "caution": "Some of these results are doubtful; see the notes after them.", "structure": {"cell": {"a": 11.086, "b": 4.85, "c": 4.526, "beta": 108.25}, "sites": [["Ca", "2a", 0, 0, 0], ["B", "4i", 0.3441, 0, 0.3849], ["F", "4i", 0.2116, 0, 0.307], ["F", "4i", 0.3978, 0, 0.7092], ["F", "8j", 0.1165, 0.2635, 0.7371]], "relaxed_in": "r²SCAN+rVV10", "before_relaxation": {"source": "a guess, made by putting other elements into another crystal's structure, and relaxing or resizing it with learned potentials", "space_group": "C2/m", "cell": {"a": 10.885, "b": 4.931, "c": 4.681, "beta": 106.12}, "sites": [["Ca", "2a", 0, 0, 0], ["B", "4i", 0.3421, 0, 0.3734], ["F", "4i", 0.2082, 0, 0.3022], ["F", "4i", 0.393, 0, 0.6812], ["F", "8j", 0.1177, 0.2668, 0.7481]]}}, "values": {"formation_energy_eV_per_atom": -3.453, "energy_above_hull_meV_per_atom": 36, "cohesive_energy_eV_per_atom": 5.44, "band_gap_eV": 8.73, "gap_is_direct": false, "least_direct_gap_eV": 8.82, "density_g_per_cm3": 3.07, "volume_Å3_per_atom": 10.5, "magnetic_order": "none", "dimensions_of_bonding": 3, "is_polar": false, "nearest_neighbours_Å": {"B–F": 1.4, "Ca–F": 2.32}, "neighbours": {"Ca": "10 F (2 at 2.32, 4 at 2.38 and 4 at 2.82 Å)", "B": "4 F at 1.40 Å", "F1": "1 B at 1.40 Å and 1 Ca at 2.32 Å", "F2": "1 B at 1.40 Å and 2 Ca at 2.82 Å", "F3": "1 B at 1.40 Å and 1 Ca at 2.38 Å"}, "lowest_mixture_of_other_formulas": [{"formula": "BF3", "space_group": "P2_1/c", "share_of_atoms": 0.727, "formation_energy_eV_per_atom": -3.015, "structure_is_from": "the Materials Project"}, {"formula": "CaF2", "space_group": "Fm-3m", "share_of_atoms": 0.273, "formation_energy_eV_per_atom": -4.289, "structure_is_from": "the Materials Project"}], "energy_above_that_mixture_meV_per_atom": -91}, "measured": ["Measured on CaB2F8 (Pbca): volume 12.56 Å³/atom (diffraction)."], "notes_on_the_results": {"notes": ["A learned potential took the relaxation's first steps, and DFT finished it. Its relaxation looked for no distortion of lower symmetry, except any that an order of spins or orbitals brings. A separate calculation of its harmonic phonons, in the same method, gave an imaginary mode. That may mean that the crystal would distort at 0 K. These values are for the structure as given.", "Through its 10 F, Ca shares edges with 2 Ca, and corners with 10 B. Through its 4 F, B shares corners with 5 Ca.", "The crystal lies 36 meV per atom above another structure of this formula, in space group Pbca. That structure has a formation energy of −3.489 eV per atom and 11.9 Å³ per atom, and is listed with 88 atoms in its primitive cell. On its own mesh of k-points, that structure's gap is 9.4 eV in r²SCAN+rVV10. The Materials Project or the COD lists a sample in that space group.", "No moments survive from a start with parallel spins.", "The band gap is indirect, from the zone-boundary point k = (1, 0, 0) to Γ. The least direct gap lies at Γ. Here k is in the reciprocal axes of the conventional cell."]}, "run_times": {"relaxation_and_ground_state": ["The learned potential PET-MAD, first guess at the structure, which DFT may not use (11 atoms): 15 s on 4 vCPUs (AMD EPYC).", "r²SCAN+rVV10 single point (11 atoms, 75 k-points, spin-polarised): 11 s on 4 vCPUs (AMD EPYC).", "r²SCAN+rVV10 relaxation, 2 runs (11 atoms): 6 s (336 k-points, 2 steps) and 9 s (75 k-points, 8 steps) on 16 vCPUs (AMD EPYC).", "r²SCAN+rVV10 single point with band energies (11 atoms, 75 k-points, bands at 154 k-points): 6 s on 16 vCPUs (AMD EPYC).", "r²SCAN+rVV10 single point with band energies (11 atoms, 75 k-points, bands at 10 k-points): 7 s on 4 vCPUs (AMD EPYC).", "Together these used 7.8 vCPU-minutes."]}}